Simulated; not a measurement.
{"formula": "RbScGeBr6", "space_group": "P312", "property": "relaxed structure and formation energy", "method": {"name": "r²SCAN+rVV10", "program": "dft"}, "notes": ["A learned potential took the relaxation's first steps, and DFT finished it. No distortion of lower symmetry was looked for, except any that an order of spins or orbitals brings, so the crystal may be unstable against one.", "The hull is built from a list of measured and predicted phases of these elements, in the same method. Most of those were relaxed by a learned potential and then loosely by DFT, which in a few left the potential's cell as it was.", "In our tests the cohesive energies of 22 transition metals missed by 0.4 eV per atom on average, and a compound carries its elements' errors in proportion.", "Our list of phases has no other structure of this formula, so none was compared.", "The gap of a halide in r²SCAN+rVV10 is typically 25 to 35% too narrow, by our tests."], "values": {"formation_energy_eV_per_atom": -1.496, "energy_above_hull_meV_per_atom": 34, "cohesive_energy_eV_per_atom": 3.5, "band_gap_eV": 2.96, "gap_is_direct": false, "least_direct_gap_eV": 2.99, "density_g_per_cm3": 3.59, "volume_Å3_per_atom": 35.04, "magnetic_order": "none", "dimensions_of_bonding": 3, "is_polar": false, "nearest_neighbours_Å": {"Sc–Br": 2.65, "Ge–Br": 2.78, "Rb–Br": 3.36}, "neighbours": {"Rb": "6 Br at 3.36 Å [RbBr₆ octahedron, angles 85 to 97°]", "Sc": "6 Br at 2.65 Å [ScBr₆ octahedron, angles 85 to 97°]", "Ge": "6 Br at 2.78 Å [GeBr₆ octahedron, angles 81 to 97°]", "Br": "1 Sc at 2.65 Å, 1 Ge at 2.78 Å (Sc–Br–Ge 97°) and 1 Rb at 3.36 Å"}, "lowest_mixture_of_other_formulas": [{"formula": "RbGeBr3", "space_group": "P2_12_12_1", "share_of_atoms": 0.556, "formation_energy_eV_per_atom": -1.19, "structure_is_by_analogy": true}, {"formula": "ScBr3", "space_group": "R-3", "share_of_atoms": 0.444, "formation_energy_eV_per_atom": -1.954, "structure_is_by_analogy": true}], "energy_above_that_mixture_meV_per_atom": 34}, "structure": {"cell": {"a": 7.058, "c": 7.312}, "sites": [["Rb", "1a", 0, 0, 0], ["Sc", "1d", "1/3", "2/3", 0.5], ["Ge", "1f", "2/3", "1/3", 0.5], ["Br", "6l", 0.0143, 0.3781, 0.7123]], "relaxed_in": "r²SCAN+rVV10", "before_relaxation": {"source": "a calculated one from the Alexandria database", "space_group": "P312", "cell": {"a": 7.17, "c": 7.645}, "sites": [["Rb", "1a", 0, 0, 0], ["Sc", "1d", "1/3", "2/3", 0.5], ["Ge", "1f", "2/3", "1/3", 0.5], ["Br", "6l", 0.0156, 0.3805, 0.7042]]}}, "notes_on_the_results": {"notes": ["Through its 6 Br, Sc shares edges with 3 Ge. Through its 6 Br, Ge shares edges with 3 Sc. That count leaves out Rb.", "The formation energy is relative to bcc Rb, hcp Sc (ferromagnetic in r²SCAN+rVV10, unlike the real metal; the moments lower that metal by about 40 meV per Sc atom), diamond Ge and solid Br₂.", "The RbGeBr₃ in the mixture lies 4 meV per atom below a measured form, which is in space group Pna2_1 (COD 1541040).", "No moments survive from a start with parallel spins.", "The band gap is indirect, from a point near k = (0.33, 0.33, 0.32) to a point near k = (0.67, −0.33, 0.11). The least direct gap lies at a point near k = (0.33, 0.33, 0.25). Here k is in the reciprocal axes of the conventional cell."], "on_the_method": {"known_error": "On compounds with a large volume per atom in our tests, it missed measured formation enthalpies by 0.06 eV per atom and volumes by 1.7% on average. Its competing phases and elements may have used any of our builds. Put on one zero, their energies agreed within 0.13 meV per atom in nine of ten, but about one magnetic run in fifty ended in another state."}}, "run_times": {"relaxation_and_ground_state": ["The learned potential PET-MAD, first guess at the structure, which DFT may not use (9 atoms): 15 s on 4 vCPUs (AMD EPYC).", "r²SCAN+rVV10 single point (9 atoms, 48 k-points, spin-polarised): 17 s on 4 vCPUs (AMD EPYC).", "r²SCAN+rVV10 relaxation, 2 runs (9 atoms): 13 s (4×4×4 k-mesh, 2 steps) and 29 s (48 k-points, 7 steps) on 4 vCPUs.", "r²SCAN+rVV10 relaxation (9 atoms, 150 k-points, 2 steps): 9 s on 16 vCPUs (AMD EPYC).", "r²SCAN+rVV10 single point with band energies, 2 runs (9 atoms, 4×4×4 k-mesh): 9 s (bands at 15 k-points) and 20 s (bands at 35 k-points) on 4 vCPUs.", "Together these used 9.3 vCPU-minutes."]}}